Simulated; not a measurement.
{"formula": "Al4B6O15", "space_group": "R3", "property": "spin–orbit splittings at the band edges", "method": {"name": "r²SCAN with spin–orbit coupling", "program": "dft", "known_error": "In our tests on 11 semiconductors with no atom heavier than tellurium, r²SCAN's split-off energies were typically 5% under the measured ones (in Carrier and Wei, arXiv:cond-mat/0403409), while its gaps are usually too narrow, and its spin splittings have had only one test against measurement (Sakano et al., arXiv:1205.3005)."}, "notes": ["The bands, and so the gap, were made self-consistent with spin–orbit coupling, with no atom moved.", "Coordinates of k are in the reciprocal axes of the conventional cell.", "The remaining notes are on the crystal's structure and ground state.", "The gap in r²SCAN is typically 20 to 30% too narrow, by our tests."], "values": {"r²SCAN_gap_without_the_coupling_eV": 6.59, "r²SCAN_gap_with_the_coupling_eV": 6.59, "valence_top_at": "near zone-boundary point k = (1, 0, 0)", "conduction_bottom_at": "Γ", "valence_spin_splitting_meV": 1, "conduction_spin_splitting_meV": 0, "conduction_spin_splitting_coefficient_α_eV_Å": "under 0.05"}, "structure": {"cell": {"a": 11.439, "c": 6.48}, "sites": [["Al", "3a", 0, 0, 0], ["Al", "9b", 0.0242, 0.7674, 0.0578], ["B", "9b", 0.185, 0.0421, 0.3135], ["B", "9b", 0.1968, 0.1355, 0.6579], ["O", "9b", 0.0578, 0.155, 0.1804], ["O", "9b", 0.0702, 0.6844, 0.2594], ["O", "9b", 0.1549, 0.1176, 0.8593], ["O", "9b", 0.1622, 0.0274, 0.5254], ["O", "9b", 0.1748, 0.798, 0.8999]], "relaxed_in": "r²SCAN", "starting_structure": "a calculated one from the Materials Project"}, "ground_state": {"method": "r²SCAN", "program": "dft", "energy_above_hull_meV_per_atom": 0, "magnetic_order": "none"}, "notes_on_the_results": {"notes": ["Without the coupling, neither edge is a threefold level that lies clear of the other bands, so no split-off energy is given.", "Spins at the valence edge: the band's two branches lie within 1 meV of each other. The edge is a valley away from the k-points at which time reversal makes them meet, so it has no Rashba coefficient.", "Spins at the conduction edge: the band's two branches lie within 1 meV of each other. Near Γ they have no splitting that is linear in k, or one with a coefficient under 0.05 eV Å."]}, "run_times": {"this_property": ["r²SCAN+SOC single point with band energies (25 atoms, 54 k-points, with a search for the band edges): 2.3 min on 16 vCPUs (AMD EPYC)."]}}